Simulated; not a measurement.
{"formula": "V6FeCo", "space_group": "P4/mmm", "property": "magnetic ordering temperature, exchange couplings and magnons", "method": {"name": "r²SCAN linear response, with a classical Monte Carlo", "program": "The DFT code and UppASD 6.0.2"}, "notes": ["The spins are turned slightly, with all the electrons free to relax, and the energy is mapped on E = −Σ J e·e over pairs of unit vectors, so a positive J favours parallel spins.", "The Curie–Weiss temperature is much rougher than an ordering temperature, and can have the wrong sign where couplings compete.", "A coupling's neighbours are the number of such pairs that an atom of its first site has, on average.", "An element's sites are numbered as they come in the structure.", "The remaining notes are on the crystal's structure and ground state.", "r²SCAN puts the magnetic metals Cr, Fe and Co too low in energy beside many of their compounds, so one that has been made can seem unstable, most of all where that element is among its competing phases.", "r²SCAN can give a metal moments that are too large, or that the real one lacks, and can choose the wrong order."], "caution": "The crystal's structure or ground state is in some doubt; see the notes after the results.", "structure": {"cell": {"a": 4.127, "c": 5.838}, "sites": [["V", "1a", 0, 0, 0], ["V", "1d", 0.5, 0.5, 0.5], ["V", "4i", 0, 0.5, 0.2492], ["Fe", "1b", 0, 0, 0.5], ["Co", "1c", 0.5, 0.5, 0]], "relaxed_in": "r²SCAN", "starting_structure": "a calculated one from the Open Quantum Materials Database"}, "values": {"curie_temperature_K": 455, "mean_field_temperature_K": 707, "curie_weiss_temperature_K": -1210, "model_keeps_the_order": true, "magnon_bandwidth_meV": null, "mean_spins_with_what_they_induce_μB": {"V1": 0.85, "V2": 1.17, "V3": 0.56, "Fe": 1.56, "Co": 0.54}, "chief_couplings": [{"pair": "V1–V3", "distance_Å": 2.53, "neighbours": 8, "spins": "opposed", "J_meV": -17.5}, {"pair": "V3–Co", "distance_Å": 2.53, "neighbours": 2, "spins": "parallel", "J_meV": -3.3}, {"pair": "V2–V3", "distance_Å": 2.53, "neighbours": 8, "spins": "opposed", "J_meV": -18.3}, {"pair": "V3–Fe", "distance_Å": 2.53, "neighbours": 2, "spins": "opposed", "J_meV": -31.8}, {"pair": "V3–Fe", "distance_Å": 4.84, "neighbours": 6, "spins": "opposed", "J_meV": -3.6}, {"pair": "V1–Fe", "distance_Å": 2.92, "neighbours": 2, "spins": "parallel", "J_meV": -5.3}, {"pair": "V1–Co", "distance_Å": 2.92, "neighbours": 4, "spins": "opposed", "J_meV": -0.47}, {"pair": "V3–V3", "distance_Å": 2.92, "neighbours": 6, "spins": "parallel", "J_meV": {"from": -5.5, "to": -3.8}}, {"pair": "V3–V3", "distance_Å": 4.13, "neighbours": 12, "spins": "parallel", "J_meV": {"from": -2.5, "to": -1.7}}, {"pair": "Fe–Co", "distance_Å": 4.13, "neighbours": 8, "spins": "opposed", "J_meV": -5.6}, {"pair": "Fe–Fe", "distance_Å": 4.13, "neighbours": 4, "spins": "parallel", "J_meV": -22.7}]}, "ground_state": {"method": "r²SCAN", "program": "dft", "energy_above_hull_meV_per_atom": 55, "magnetic_order": "ferrimagnetic", "kind_of_order_is_decided_in_this_method": false}, "notes_on_the_results": {"notes": ["In this calculation it is a metal.", "All of one atom's couplings add up to: V1 +155, V2 +262, V3 +67.5, Fe +321, Co +20.5 meV. In such a sum each counts as positive where it favours this order. The model fades them out between 12 and 24 Å, and each sum is of the faded ones, though the chief couplings are given whole. Couplings that aren't listed change these sums markedly. In the model, parallel spins lie 229 meV per spin above this order, with the structure held.", "This order isn't quite stable in the model, but cooling it in UppASD finds nothing that is lower by a thousandth of its energy. But the DFT code, with all the couplings that its k-mesh gives and none faded out, warned that the order is unstable. So it is doubtful that the order holds, though the model keeps it.", "Pairs with the small moments of V1, V2, V3 and Co carry 94% of the couplings. Such moments change their size as they turn, which the model leaves out, so the temperatures are rough. Couplings that oppose this order cancel 50% of those that favour it. The Monte Carlo's figure is sensitive to errors in that share. In a ferrimagnet the Curie–Weiss temperature describes only the susceptibility far above the transition, and says little about the transition itself.", "Since this order isn't stable in the model, it has no magnons.", "The response is on a k-mesh of 864 points, with a smearing of 0.1 eV.", "A metal's distant couplings converge slowly. In our test on 142 metals of up to 16 atoms, by the force theorem, a k-mesh 1.5 times as fine, with the couplings faded out by 36 Å, changed the mean-field temperature by a median 1%. It changed those stiffnesses and magnon speeds that we would give as values by a median 3%, and one in ten by over 14%, and it reversed the order's stability against small turns in 9 of the metals.", "The remaining notes are on the crystal's structure and ground state.", "Another structure of this formula, one built by analogy with a form of V₆FeNi, in space group Pm-3, lies 51 meV per atom below the crystal.", "The magnetic order is undecided, since the lowest states are too close to rank with confidence."]}, "run_times": {"this_property": ["r²SCAN single point (8 atoms, 150 k-points, spin-polarised, light settings): 10 s on 4 vCPUs (Intel Xeon).", "r²SCAN single point with exchange couplings (8 atoms, 864 k-points, spin-polarised): 12 min on 8 vCPUs (Intel Xeon).", "UppASD, classical Heisenberg Monte Carlo temperature scan with the model's ground state (8 spins and 18,576 couplings per cell, supercells of some thousands of spins): 18 min on 4 vCPUs (AMD EPYC).", "Together these used 2.9 vCPU-hours."]}}